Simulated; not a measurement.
{"formula": "Ba2RhF8", "space_group": "C2/m", "property": "refractive index and optical absorption", "method": {"name": "r²SCAN by independent particles, moved to HSE06's gap, without excitons, local fields, phonons or spin–orbit coupling", "program": "dft", "known_error": "We have no test on magnets, and in our tests on 54 other crystals with direct gaps over 1.2 eV, it missed the refractive index measured below the gap by 3% on average."}, "notes": ["The onsets share the error of HSE06's gap. In our one test on a magnet of a 4d or 5d metal HSE06's gap was about 2 eV wider than the measured one, and in 44 magnetic insulators of 3d metals it missed by 0.7 eV on average.", "The remaining notes are on the crystal's structure and ground state.", "r²SCAN can choose the wrong magnetic order, or give one to a crystal that really has none."], "caution": "Some of these results are doubtful; see the notes after them.", "values": {"refractive_index_at_long_wavelengths": 1.57, "electronic_permittivity": 2.48, "refractive_index_at_589_nm": 1.6, "refractive_index_at_589_nm_by_polarisation": {"along b": 1.56, "at 45° from c": 1.59, "at 25° from a": 1.66}, "birefringence_at_long_wavelengths": 0.081, "birefringence_at_589_nm": 0.099, "abbe_number": null, "onset_of_direct_absorption_at_1_per_μm_eV": 2.37, "onset_above_band_gap_eV": 0.02, "onset_of_direct_absorption_at_10_per_μm_eV": 4.94, "direct_absorption_at_589_nm_per_μm": 0, "efficiency_of_an_ideal_solar_cell_0.5_μm_thick_by_direct_absorption_percent": 2.7}, "structure": {"cell": {"a": 10.653, "b": 7.985, "c": 4.927, "beta": 109.97}, "sites": [["Ba", "4i", 0.3349, 0, 0.639], ["Rh", "2a", 0, 0, 0], ["F", "4i", 0.1084, 0, 0.7682], ["F", "4i", 0.4103, 0, 0.1931], ["F", "8j", 0.1172, 0.1687, 0.2414]], "relaxed_in": "r²SCAN", "starting_structure": "a calculated one from the Alexandria database"}, "ground_state": {"method": "r²SCAN", "program": "dft", "energy_above_hull_meV_per_atom": 52, "magnetic_order": "antiferromagnetic"}, "notes_on_the_results": {"notes": ["Every transition is moved up by 1.87 eV, which makes the least direct gap 2.36 eV, as in HSE06. That is also its band gap, to within 0.02 eV.", "The transition across r²SCAN's least direct gap is forbidden or nearly so: its Kane energy 2|p|²/m is under 0.01 eV. No transition at that point up to 3.0 eV higher has a mean Kane energy of 1 eV.", "Some polarisation reaches 1 per μm at 2.36 eV, and each has done so by 3.78 eV. But they don't all reach it at once until 5.20 eV.", "Up to 9 eV, the mean ε₂, smoothed, has 5 peaks, of which the lowest in energy and the most prominent are 0.22 at 4.4 eV, 1.2 at 5.1 eV, 1.2 at 5.5 eV and 1.7 at 8.1 eV.", "The mean index rises by 0.0107 from 656 to 486 nm, for an Abbe number of 56.5, which doesn't count, since the crystal absorbs at or near those wavelengths.", "Sunlight (AM1.5G) offers 8.2 mA/cm² above the band gap of 2.35 eV, of which a film 500 nm thick on a mirror, with no reflection at its front, absorbs 1.4. With only the radiative loss of a perfect absorber with that gap, a film's efficiency would be 2.7%. That is as uncertain as the absorption near the edge.", "The shift exceeds the gap that it corrects, so the strength of the absorption near the edge is uncertain. Where that absorption is strong, the index is uncertain too, even at long wavelengths. In a magnet one shift for all transitions is crude, and those within an ion's own shell, which colour many such crystals, are missing.", "The remaining notes are on the crystal's structure and ground state.", "Without a U, the gap in r²SCAN of a compound with moments on an open d shell can be several times too narrow.", "The ground state leaves out spin–orbit coupling, which is strong on Rh, and can change or remove the moments, and with them the order and any gap."]}, "run_times": {"this_property": ["HSE06 single point with band energies (22 atoms, 30 k-points, bands at 5 k-points, spin-polarised): 87 s on 16 vCPUs (AMD EPYC).", "r²SCAN single point with independent-particle optics, 2 runs (22 atoms, 128 k-points, spin-polarised): 47 s (1 k-point for the optics, 57 empty bands) and 27 min (109 empty bands) on 16 vCPUs (AMD EPYC).", "Together these used 7.8 vCPU-hours."]}}